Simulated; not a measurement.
{"formula": "FeAlGe", "space_group": "P4/nmm", "property": "magnetic moments under pressure", "method": {"name": "r²SCAN, from cells of slightly less and more volume with the shape and atoms relaxed, at 0 K", "program": "dft", "known_error": "In our tests of r²SCAN on three strongly magnetic metals, the net moment's fall with pressure was within 12% of the measured one in two of them, but three times too small in YFe₂, and in 29 crystals whose d ln m/d ln V was 1 or more, another meta-GGA found no magnetic order in half, and typically differed by a factor of two in the rest."}, "notes": ["The remaining notes are on the crystal's structure and ground state.", "r²SCAN puts the magnetic metals Cr, Fe and Co too low in energy beside many of their compounds, so one that has been made can seem unstable, most of all where that element is among its competing phases.", "r²SCAN can give a metal moments that are too large, or that the real one lacks, and can choose the wrong order."], "caution": "Some of these results are doubtful; see the notes after them.", "values": {"log_moment_slope_with_log_volume": null, "hydrostatic_bulk_modulus_GPa": null}, "structure": {"origin_choice": 2, "cell": {"a": 3.958, "c": 5.565}, "sites": [["Fe", "2a", 0.75, 0.25, 0], ["Al", "2c", 0.25, 0.25, 0.2795], ["Ge", "2c", 0.25, 0.25, 0.7342]], "relaxed_in": "r²SCAN", "starting_structure": "a guess, made by putting other elements into another crystal's structure, and relaxing or resizing it with learned potentials"}, "ground_state": {"method": "r²SCAN", "program": "dft", "energy_above_hull_meV_per_atom": 64, "magnetic_order": "antiferromagnetic"}, "notes_on_the_results": {"notes": ["Under pressure the cell's shape doesn't follow smoothly, so the numbers that follow may be far off, and don't count as results. With 2% less and more volume (steps of 0.02 in ln V), and the shape and atoms relaxed, in the same magnetic order, the pressure changes by +2.07 and −1.74 GPa, which is a bulk modulus of 95.3 GPa. Each 1% of volume changes a by 0.47% and c by 0.07%. The integral of the spin density's size, which is 0.62 μB per atom, changes by −11.92% when squeezed and by +14.48% when stretched, so d ln m/d ln V is 6.60.", "Its elastic constants didn't settle whether the structure is mechanically stable, and these results are for it with its symmetry kept.", "The remaining notes are on the crystal's structure and ground state.", "In its magnetic order, a distortion strains the crystal by up to 2.7%, which is averaged out in the structure that is given."]}, "run_times": {"this_property": ["r²SCAN relaxation in a fixed cell, 8 runs (12 atoms, 600 k-points, spin-polarised): from 27 s to 44 s (both of those: 4 steps) on 16 vCPUs (AMD EPYC), summing to 4.5 min."]}}